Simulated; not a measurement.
{"formula": "SbSeI", "space_group": "Pnma", "property": "the optical frequencies, with the atoms that move in each", "method": {"name": "lattice dynamics at Γ, starting from the crystal as relaxed in PBE0", "program": "our DFT code", "run_in": "PBE0", "as_run": ["Our DFT code calculated the vibrations at Γ by perturbation theory in PBE0, for the relaxed crystal. The force constants come from a coarser k-mesh than usual, and are corrected by the change that r²SCAN shows between the two."], "in_general": "The harmonic frequencies at the zone centre of the primitive cell are calculated in the ground state's own method and magnetic order, for a metal or an insulator. They leave out the longitudinal shift, anharmonicity and the rest of the zone, so they can't show that a crystal is stable. Against 15 or more crystals' measurements, r²SCAN's and HSE06's highest frequency was typically 2 or 3% off, more if soft. Our DFT code gives the force constants, or VASP the forces on displaced atoms, from which our own scripts take them. The scripts impose the crystal's symmetry and the acoustic sum rule, and find the modes."}, "notes": ["Our DFT code calculated the vibrations at Γ by perturbation theory in PBE0, for the relaxed crystal. The force constants come from a coarser k-mesh than usual, and are corrected by the change that r²SCAN shows between the two."], "caution": "Some of these results are doubtful; see the notes after them.", "values": {"lowest_optical_vibration_at_Γ_in_cm⁻¹": -19, "highest_vibration_at_Γ_without_the_longitudinal_shift_in_cm⁻¹": 232}, "structure": {"cell": {"a": 9.091, "b": 4.156, "c": 10.969}, "sites": [["Sb", "4c", 0.1009, 0.25, 0.1284], ["Se", "4c", 0.3376, 0.25, 0.4635], ["I", "4c", 0.0266, 0.25, 0.6877]], "relaxed_in": "PBE0", "starting_structure": "a measured one from the Crystallography Open Database"}, "notes_on_the_results": {"notes": ["Optical vibrations at Γ in cm⁻¹, each with the element that has the largest share of its kinetic energy: 19i (57% Sb), 7 (84% Sb), 23 (44% I), 25 (97% Sb), 29 (75% I), 32 (80% I), 32 (73% I), 33 (50% Sb), 38 (99% Sb), 52 (82% I), 57 (67% I), 59 (58% I), 60 (61% I), 63 (92% I), 66 (96% I), 94 (48% Sb), 101 (53% Sb), 104 (56% I), 107 (59% I), 120 (38% Se), 122 (77% Se), 122 (74% Se), 126 (47% Se), 133 (95% Se), 134 (96% Se), 168 (59% Se), 179 (59% Se), 183 (55% Sb), 183 (54% Se), 219 (69% Se), 222 (69% Se), 229 (58% Se), 232 (59% Se). In a polar crystal these are the transverse frequencies.", "The lowest frequency is too near zero to tell whether the crystal would distort, since for such a vibration a real one under 20 cm⁻¹ can't be told from an imaginary one.", "With an imaginary vibration, no element's frequency in step with its copies is given, nor the root mean square of all."], "on_the_method": {"caveats": ["The lowest frequency is too near zero to tell whether the crystal would distort, since for such a vibration a real one under 20 cm⁻¹ can't be told from an imaginary one."]}}, "run_times": {"this_calculation": ["Our DFT code, PBE0 DFPT Γ-point phonons with their ground state (12 atoms, 8 k-points): 12 min on 16 vCPUs (Intel Xeon).", "Our DFT code, r²SCAN DFPT Γ-point phonons with their ground state (12 atoms, 8 k-points): 4.8 min on 4 vCPUs (Intel Xeon).", "Our DFT code, r²SCAN DFPT Γ-point phonons with their ground state (12 atoms, 40 k-points): 2.1 min on 16 vCPUs (AMD EPYC).", "Together these used 4.0 vCPU-hours."]}}